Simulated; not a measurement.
{"title": "Diffusion of Zn through ZrC, by Zr vacancies", "series": ["Guests in ZrC, on the Zr site", "Zn in conducting carbides, on a metal's site"], "method": "Plane-wave PAW DFT in our DFT code, in a neutral periodic cell of the ideal crystal, of fixed size, at 0 K, with no zero-point energy or spin–orbit coupling. The learned potentials PET-MAD-S 1.6 and PET-OMat-S 1.0 proposed starting structures, and give none of the values. r²SCAN relaxed them with quicker settings: a 2×2×2 k-mesh, a smearing of 0.2 eV, coarser grids, larger cores for a host's late metals, and plane waves that fade out around 390 eV. r²SCAN's energies are single points at those structures, on a 5×5×5 mesh (interpolated from a coarser one) with that cutoff at 390 eV and a search for lower electronic and magnetic states, and are extrapolated from a smearing of 0.1 eV to none. PBEsol, RPBE and optB86b-vdW gave single points on the coarse mesh, with spin only where r²SCAN has moments and with those structures stretched to each one's own lattice, and take r²SCAN's correction for the mesh.", "search": "As the barrier was high, each potential led a search of its own. In the one that is kept, the potential found 134 forms and tried 488 paths between them. Over both, r²SCAN made 125 relaxations, screened the saddles that could matter by single points, and made 92 climbing-image elastic bands, from bent starts. No saddle's vibrations were calculated. The search allows one vacancy, within 6.0 Å of the guest, and at most one host atom on a wrong site, so it leaves out clusters of vacancies. This is diffusion through the perfect lattice, while in a real film grain boundaries are often much faster.", "definitions": "The migration barrier is the highest saddle of the lowest path found on which the guest can travel without end, over the defect's lowest form. The pair has to travel as a whole, so the vacancy must also get round the guest, or leave it and come back. A binding energy is positive where the two attract. The activation energies are the highest saddle over the lone guest on its site, with and without the cost of making the vacancy, and hold at low temperature while few guests are paired. But where a vacancy costs less than the binding energy, most guests on these sites are paired in equilibrium, so the one with equilibrium vacancies counts from the pair, and equals the migration barrier. Clusters aren't allowed for. A guest that prefers another sort of site has to pay that difference too. A removed host atom goes to a reservoir at either of two limits. Each is where the host meets that pure element (hexagonal close-packed Zr; diamond) or, if that comes first, where the other element's vacancies cost nothing. Each method has its own limits, which are named as in r²SCAN. These are outer bounds, which ignore antisites, the host's other compounds and any that the guest would form. A relaxation volume is by how much the defect would swell a free crystal, and directions are on the conventional cell's three axes.", "known_errors": "Against measurements, the main method's activation energies with equilibrium vacancies, taken at a pure element's chemical potential or midway between the two and not at these records' narrower limits, were 51% off on average (2.25 eV, and at worst 101% too high, for Mo in MoSi₂) for 10 cases in TiC, ZrC, NbC, NiAl, MoSi₂, TiSi₂, CoSi₂ and TiN, and 9 were too high. That misses our mark for the values. The other functionals erred alike. The cell's size and the search's limits explain a part. The rest, which wasn't tested, is probably that real samples are off stoichiometry, and diffuse by clusters of defects or along boundaries. So diffusion in a real film may be many decades faster. The barrier wasn't checked apart from the other terms. In tests, a final mesh 1.6 times as dense moved 9 barriers by 0.01 eV on average (0.4% of their size, and 0.03 eV at most), and 21 vacancies' formation energies by 0.03 eV on average (1.4% of their size, and 0.13 eV at most). Cells of twice the size moved 14 barriers by 0.09 eV on average (3.0% of their size, and 0.39 eV at most), and 12 vacancies' formation energies by 0.07 eV on average (2.3% of their size, and 0.29 eV at most). VASP in our DFT code's place moved 7 barriers by 0.01 eV on average (0.3% of their size, and 0.02 eV at most), and 4 vacancies' formation energies by 0.01 eV on average (0.3% of their size, and 0.02 eV at most). The search can miss a lower path or form. Of 53 routes that a test searched again, twice as hard and with other potentials, 4 ended with a saddle or a resting form over 0.1 eV lower, and 2 with one that much higher, by up to 23% of the barrier. Binding energies are less sure in proportion. The denser mesh moved 7 of them by 0.03 eV on average (9% of their size, and 0.06 eV at most), and the larger cells moved 10 by 0.04 eV (10%, and 0.14 eV at most).", "host": {"name": "ZrC", "structure": "rock salt", "space_group": "Fm-3m (225)", "r²SCAN lattice constants, Å": [4.712, 4.712, 4.712], "r²SCAN bulk modulus, GPa": 230, "supercell": "128 sites, at least 13.33 Å from their images", "formation energy, eV per atom": {"r²SCAN": -1.06, "RPBE": -0.92, "optB86b-vdW": -0.99}, "r²SCAN mean Bader charges, e": {"Zr": 2.0, "C": -2.0}, "r²SCAN chemical potentials, in eV from the pure elements'": {"Zr-rich (where C vacancies cost nothing)": {"Zr": -0.98, "C": -1.14}, "C-rich": {"Zr": -2.13, "C": 0.0}}}, "values": {"migration barrier, eV": {"r²SCAN": 4.26, "RPBE": 4.15, "optB86b-vdW": 4.54}, "vacancy's formation energy, eV": {"against pure Zr": {"r²SCAN": 8.07, "RPBE": 7.06, "optB86b-vdW": 8.17}, "Zr-rich (where C vacancies cost nothing)": {"r²SCAN": 7.08, "RPBE": 6.09, "optB86b-vdW": 7.38}, "C-rich": {"r²SCAN": 5.94, "RPBE": 5.21, "optB86b-vdW": 6.19}}, "activation energy with equilibrium vacancies, eV": {"Zr-rich (where C vacancies cost nothing)": {"r²SCAN": 8.64, "RPBE": 7.64, "optB86b-vdW": 9.08}, "C-rich": {"r²SCAN": 7.49, "RPBE": 6.76, "optB86b-vdW": 7.89}}, "the lone vacancy": "It rebuilds itself, which gains 1.78 eV in r²SCAN with the quicker settings. Empty or shared sites: Zr, C, C. An atom of C lies off the sites, 1.35 Å from an atom of C. An atom of C lies off the sites, 1.35 Å from an atom of C.", "binding energy of the lowest pair, eV": {"r²SCAN": 2.71, "RPBE": 2.61}, "the path's highest hop that moves the guest": {"in which": "the guest moves 3.37 Å", "its top over the lowest pair, eV": {"r²SCAN": 3.04, "RPBE": 3.14, "optB86b-vdW": 3.13}}, "directions": "That barrier is for travel in all three dimensions."}, "rates": {"about": "Each is log₁₀ of a rate in s⁻¹, as ν exp(−E/kT) with that functional's energy. ν is 3.7 THz, the frequency in a sine-shaped well of the limiting hop's r²SCAN height, length and mass. That leaves out the entropy and the number of equivalent hops, which can add two or more decades, and an error of 0.1 eV is 0.75 decades at 400 °C.", "one pair's passages over the highest saddle": {"100 °C": {"r²SCAN": -45.0, "RPBE": -43.5, "optB86b-vdW": -48.8}, "400 °C": {"r²SCAN": -19.3, "RPBE": -18.5, "optB86b-vdW": -21.4}, "800 °C": {"r²SCAN": -7.5, "RPBE": -6.9, "optB86b-vdW": -8.8}}}, "the lowest form, in r²SCAN": {"form": "The guest is on a site of Zr, 0.35 Å from its centre. Empty or shared sites: C (2.6 Å from the guest), C (2.6 Å from the guest), Zr (3.7 Å from the guest). An atom of C (4.4 Å from the guest) lies off the sites, 1.46 Å from an atom of C. An atom of C (4.4 Å from the guest) lies off the sites, 1.46 Å from an atom of C.", "guest's nearest atoms' distances, Å": {"C": [2.18, 2.18, 2.36, 2.36]}, "guest's Bader charge, e": 0.63, "guest's Bader volume, Å³": 15.0, "guest's moment, μB": 0.0, "relaxation volume, Å³": -4.9, "atoms around the guest (x y z from it, Å)": "C 0.00 -2.16 0.25; C 0.00 0.26 -2.16; C 2.32 0.30 0.30; C -2.32 0.29 0.30; Zr 0.00 -2.10 -2.10; Zr 2.32 0.25 -2.10; Zr -2.33 -2.10 0.25; Zr 2.33 -2.10 0.26; Zr -2.33 0.25 -2.11; Zr 0.00 -2.22 2.59; Zr -0.01 2.59 -2.22"}, "the highest saddle, in r²SCAN": {"on a hop in which": "an atom of Zr moves 2.81 Å", "guest's nearest atoms' distances, Å": {"C": [2.17, 2.18, 2.37, 2.43]}, "guest's Bader charge, e": 0.61, "guest's Bader volume, Å³": 15.0, "guest's moment, μB": 0.0, "relaxation volume, Å³": 5.5, "atoms around the guest (x y z from it, Å)": "C -0.02 0.26 -2.15; C -0.02 -2.16 0.26; C 2.34 0.28 0.26; C -2.40 0.25 0.28; Zr -0.01 -2.09 -2.11; Zr 2.32 -2.10 0.24; Zr -2.34 -2.09 0.25; Zr 2.33 0.23 -2.12; Zr -2.36 0.25 -2.11; Zr 0.00 2.53 -2.21; Zr -0.02 -2.22 2.59"}, "path": {"about": "Energies here are r²SCAN's with the quicker settings, over form A, which is the lowest with the final ones. These hops can be repeated without end, and each round advances the guest by 1.67 Å along [1 -1 0] on average.", "forms": {"A": {"energy, eV": 0.0, "form": "The guest is on a site of Zr, 0.35 Å from its centre. Empty or shared sites: C (2.6 Å from the guest), C (2.6 Å from the guest), Zr (3.7 Å from the guest). An atom of C (4.4 Å from the guest) lies off the sites, 1.46 Å from an atom of C. An atom of C (4.4 Å from the guest) lies off the sites, 1.46 Å from an atom of C."}, "B": {"energy, eV": 0.27, "form": "The guest is on a site of Zr, 0.37 Å from its centre. Empty or shared sites: C (2.6 Å from the guest), C (2.6 Å from the guest), Zr (3.7 Å from the guest). An atom of C (4.3 Å from the guest) lies off the sites, 1.47 Å from an atom of C. An atom of C (4.3 Å from the guest) lies off the sites, 1.39 Å from an atom of C."}, "C": {"energy, eV": 0.56, "form": "The guest is on a site of Zr, 0.38 Å from its centre. Empty or shared sites: C (2.6 Å from the guest), C (2.6 Å from the guest), Zr (3.7 Å from the guest). An atom of C (4.0 Å from the guest) lies off the sites, 1.34 Å from an atom of C. An atom of C (4.3 Å from the guest) lies off the sites, 1.34 Å from an atom of C."}, "D": {"energy, eV": 0.8, "form": "The guest is on a site of Zr, 0.35 Å from its centre. Empty or shared sites: C (2.6 Å from the guest), Zr (3.7 Å from the guest). An atom of C (3.2 Å from the guest) lies off the sites, 1.32 Å from an atom of C."}, "E": {"energy, eV": 1.96, "form": "The guest is on a site of Zr, 0.48 Å from its centre. Empty or shared sites: C (2.7 Å from the guest), Zr (3.8 Å from the guest). An atom of C (2.1 Å from the guest) lies off the sites, 1.28 Å from an atom of C."}, "F": {"energy, eV": 1.79, "form": "The guest lies off the sites, 0.73 Å from the nearest. Empty or shared sites: Zr (0.7 Å from the guest), C (2.8 Å from the guest), Zr (3.9 Å from the guest). An atom of C (2.1 Å from the guest) lies off the sites, 1.32 Å from an atom of C."}, "G": {"energy, eV": 3.22, "form": "The guest is on a site of Zr, 0.64 Å from its centre. Empty or shared sites: C (2.7 Å from the guest), Zr (3.4 Å from the guest). An atom of C (1.9 Å from the guest) lies off the sites, 1.29 Å from an atom of C."}, "H": {"energy, eV": 2.63, "form": "The guest lies off the sites, 0.75 Å from the nearest. Empty or shared sites: Zr (0.7 Å from the guest), C (2.8 Å from the guest), Zr (3.3 Å from the guest). An atom of C (2.1 Å from the guest) lies off the sites, 1.36 Å from an atom of C."}, "I": {"energy, eV": 1.36, "form": "The guest is on a site of Zr, 0.31 Å from its centre. Empty or shared sites: C (2.6 Å from the guest), Zr (3.4 Å from the guest). An atom of C (4.2 Å from the guest) lies off the sites, 1.34 Å from an atom of C."}, "J": {"energy, eV": 2.33, "form": "The guest is on a site of Zr, 0.39 Å from its centre. Empty or shared sites: C (2.6 Å from the guest), C (2.7 Å from the guest), Zr (3.7 Å from the guest). An atom of C (4.1 Å from the guest) lies off the sites, 1.4 Å from an atom of C. An atom of C (4.4 Å from the guest) lies off the sites, 1.34 Å from an atom of C."}, "K": {"energy, eV": 2.67, "form": "The guest is on a site of Zr, 0.36 Å from its centre. Empty or shared sites: C (2.6 Å from the guest), C (2.6 Å from the guest), Zr (3.7 Å from the guest), C (5.4 Å from the guest). An atom of C (4.4 Å from the guest) lies off the sites, 1.34 Å from an atom of C. An atom of C (5.0 Å from the guest) lies off the sites, 1.27 Å from an atom of C. An atom of C (5.6 Å from the guest) lies off the sites, 1.27 Å from an atom of C."}, "L": {"energy, eV": 2.19, "form": "The guest is on a site of Zr, 0.38 Å from its centre. Empty or shared sites: C (2.6 Å from the guest), C (2.7 Å from the guest), Zr (3.7 Å from the guest). An atom of C (4.4 Å from the guest) lies off the sites, 1.34 Å from an atom of C. An atom of C (4.4 Å from the guest) lies off the sites, 1.55 Å from an atom of C."}, "M": {"energy, eV": 3.59, "form": "The guest is on a site of Zr, 0.33 Å from its centre. Empty or shared sites: C (2.6 Å from the guest), C (2.6 Å from the guest), Zr (4.9 Å from the guest). An atom of C (4.1 Å from the guest) lies off the sites, 1.5 Å from an atom of C. An atom of C (4.9 Å from the guest) lies off the sites, 1.33 Å from an atom of C."}, "N": {"energy, eV": 1.67, "form": "The guest is on a site of Zr, 0.56 Å from its centre. Empty or shared sites: C (2.7 Å from the guest), C (2.7 Å from the guest), Zr (5.0 Å from the guest). An atom of C (2.0 Å from the guest) lies off the sites, 1.37 Å from an atom of C. An atom of C (5.0 Å from the guest) lies off the sites, 1.34 Å from an atom of C."}, "O": {"energy, eV": 1.16, "form": "The guest is on a site of Zr, 0.25 Å from its centre. Empty or shared sites: C (2.6 Å from the guest), Zr (5.0 Å from the guest). An atom of C (5.1 Å from the guest) lies off the sites, 1.34 Å from an atom of C."}, "P": {"energy, eV": 1.48, "form": "The guest is on a site of Zr, 0.32 Å from its centre. Empty or shared sites: C (2.6 Å from the guest), Zr (3.4 Å from the guest). An atom of C (4.6 Å from the guest) lies off the sites, 1.34 Å from an atom of C."}, "Q": {"energy, eV": 1.83, "form": "The guest is on a site of Zr, 0.32 Å from its centre. Empty or shared sites: C (2.6 Å from the guest), Zr (3.4 Å from the guest). An atom of C (4.4 Å from the guest) lies off the sites, 1.52 Å from an atom of C."}, "R": {"energy, eV": 1.53, "form": "The guest is on a site of Zr, 0.33 Å from its centre. Empty or shared sites: C (2.6 Å from the guest), Zr (3.4 Å from the guest). An atom of C (4.2 Å from the guest) lies off the sites, 1.34 Å from an atom of C."}, "S": {"energy, eV": 1.44, "form": "The guest is on a site of Zr, 0.29 Å from its centre. Empty or shared sites: C (2.6 Å from the guest), Zr (3.6 Å from the guest). An atom of C (3.8 Å from the guest) lies off the sites, 1.47 Å from an atom of C."}}, "hops": [{"from": "A", "to": "B", "in which": "an atom of C moves 0.9 Å", "top, eV": 0.58}, {"from": "B", "to": "C", "in which": "an atom of C moves 0.83 Å", "top, eV": 0.83}, {"from": "C", "to": "D", "in which": "an atom of C moves 1.87 Å", "top, eV": 1.61}, {"from": "D", "to": "E", "in which": "an atom of C moves 1.39 Å", "top, eV": 2.44}, {"from": "E", "to": "F", "in which": "an atom of C moves 1.43 Å", "top, eV": 2.63}, {"from": "F", "to": "G", "in which": "an atom of C moves 0.99 Å", "top, eV": 3.54}, {"from": "G", "to": "H", "in which": "an atom of C moves 1.09 Å", "top, eV": 3.36}, {"from": "H", "to": "I", "in which": "the guest moves 3.37 Å", "top, eV": 3.0}, {"from": "I", "to": "J", "in which": "an atom of C moves 1.71 Å", "top, eV": 3.28}, {"from": "J", "to": "K", "in which": "an atom of C moves 1.08 Å", "top, eV": 2.75}, {"from": "K", "to": "L", "in which": "an atom of C moves 1.35 Å", "top, eV": 2.75}, {"from": "L", "to": "M", "in which": "an atom of Zr moves 2.81 Å", "top, eV": 4.18}, {"from": "M", "to": "N", "in which": "an atom of C moves 2.76 Å", "top, eV": 4.2}, {"from": "N", "to": "O", "in which": "an atom of C moves 2.19 Å", "top, eV": 3.34}, {"from": "O", "to": "N", "in which": "an atom of C moves 2.19 Å", "top, eV": 3.34}, {"from": "N", "to": "M", "in which": "an atom of C moves 2.76 Å", "top, eV": 4.2}, {"from": "M", "to": "L", "in which": "an atom of Zr moves 2.81 Å", "top, eV": 4.18}, {"from": "L", "to": "K", "in which": "an atom of C moves 1.35 Å", "top, eV": 2.75}, {"from": "K", "to": "J", "in which": "an atom of C moves 1.08 Å", "top, eV": 2.75}, {"from": "J", "to": "I", "in which": "an atom of C moves 1.71 Å", "top, eV": 3.28}, {"from": "I", "to": "P", "in which": "an atom of C moves 1.29 Å", "top, eV": 2.05}, {"from": "P", "to": "Q", "in which": "an atom of C moves 0.74 Å", "top, eV": 2.04}, {"from": "Q", "to": "R", "in which": "an atom of C moves 0.74 Å and an atom of C moves 0.6 Å", "top, eV": 2.07}, {"from": "R", "to": "S", "in which": "an atom of C moves 0.72 Å and an atom of C moves 0.64 Å", "top, eV": 1.91}, {"from": "S", "to": "D", "in which": "an atom of C moves 0.78 Å", "top, eV": 1.59}, {"from": "D", "to": "C", "in which": "an atom of C moves 1.87 Å", "top, eV": 1.61}, {"from": "C", "to": "B", "in which": "an atom of C moves 0.83 Å", "top, eV": 0.83}, {"from": "B", "to": "A", "in which": "an atom of C moves 0.9 Å", "top, eV": 0.58}]}, "run_times": ["r²SCAN relaxation of the perfect supercell, in our DFT code (128 atoms): 56 s on 16 vCPUs (AMD EPYC).", "r²SCAN single points at the full cutoff, on the fine mesh with a search for lower electronic states, and on the coarse mesh, in our DFT code (128 atoms): 667 s on 16 vCPUs (AMD EPYC).", "single points in PBEsol, RPBE, optB86b-vdW, in our DFT code (128 atoms): 83 s on 8 vCPUs (AMD EPYC).", "relaxations of a reference crystal or molecule in each functional, in our DFT code, 8 runs (2 to 8 atoms): 4 to 13 s each on 8 vCPUs (AMD EPYC).", "a search for forms and paths with the learned potential PET-OMat-S 1.0, which only proposes structures (127 atoms): 2,007 s on 8 vCPUs (Intel Xeon).", "a stretch of the search for the lowest path, which is many r²SCAN relaxations and elastic bands, in our DFT code, 2 runs (127 atoms): 837 to 1,457 s each on one H100.", "a search for forms and paths with the learned potential PET-MAD-S 1.6, which only proposes structures (127 atoms): 9,996 s on 8 vCPUs (AMD EPYC).", "r²SCAN single points at the full cutoff, on the fine mesh with a search for lower electronic states, and on the coarse mesh, in our DFT code, 6 runs (127 to 128 atoms): 27 to 78 s each on one H100.", "single points in PBEsol, RPBE, optB86b-vdW, in our DFT code, 3 runs (127 to 128 atoms): 12 to 24 s each on one H100.", "a search for single sites' forms with the learned potential PET-OMat-S 1.0, which only proposes structures, 2 runs (127 to 128 atoms): 134 to 346 s each on 4 vCPUs (AMD EPYC).", "r²SCAN relaxations of one site, in our DFT code, 2 runs (127 to 128 atoms): 97 to 669 s each on 8 vCPUs (AMD EPYC, AMD EPYC 9755)."]}